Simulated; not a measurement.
{"formula": "Ba3CaRu2O9", "space_group": "P-3m1", "property": "Bader charges", "method": {"name": "r²SCAN, with Bader's analysis of the density", "program": "our DFT code", "known_error": "In our tests on over 100 crystals, our DFT code's and VASP's mean charges of an element differed by 0.01 e in the median, and by about 0.3 e at most, in perchlorates, where our DFT code's match a calculation with all the electrons."}, "notes": ["A Bader charge is not an oxidation state: in a salt it's usually smaller, and in an alloy it also counts how the atoms share the space.", "Our own script averages the atoms' charges, and gives any maximum of the density on a bond between two like atoms of a non-metal or metalloid to those atoms.", "The remaining notes are on the crystal's structure and ground state.", "r²SCAN can choose the wrong magnetic order, or give one to a crystal that really has none."], "caution": "The crystal's structure or ground state is in some doubt; see the notes after the results.", "values": {"mean_charges_e": {"Ba": 1.6, "Ca": 1.56, "Ru": 2.09, "O": -1.17}, "mean_basin_volumes_Å3": {"Ba": 22.0, "Ca": 10.5, "Ru": 9.7, "O": 12.6}}, "structure": {"cell": {"a": 5.813, "c": 7.162}, "sites": [["Ba", "1a", 0, 0, 0], ["Ba", "2d", "1/3", "2/3", 0.3287], ["Ca", "1b", 0, 0, 0.5], ["Ru", "2d", "1/3", "2/3", 0.8381], ["O", "3e", 0.5, 0, 0], ["O", "6i", 0.1793, 0.8207, 0.687]], "relaxed_in": "r²SCAN", "starting_structure": "a calculated one from the Materials Project"}, "ground_state": {"method": "r²SCAN", "program": "our DFT code", "energy_above_hull_meV_per_atom": 0, "magnetic_order": "antiferromagnetic"}, "notes_on_the_results": {"notes": ["The remaining notes are on the crystal's structure and ground state.", "Without a U, the gap in r²SCAN of a compound with moments on an open d shell can be several times too narrow.", "The ground state leaves out spin–orbit coupling, which is strong on Ru, and can change or remove the moments, and with them the order and any gap."]}, "run_times": {"this_property": ["Our DFT code, r²SCAN single point with Bader charges (15 atoms, 243 k-points, spin-polarised): 21 s on 16 vCPUs (AMD EPYC)."]}}